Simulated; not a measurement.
{"formula": "AgCd2AlTe4", "space_group": "I-42m", "property": "point defect", "of": {"defect": "Cd vacancy"}, "method": {"name": "HSE06 supercell at one k-point, with the atoms held where r²SCAN+rVV10 left them after a search in PBEsol, and corrected for its size", "program": "VASP 6.6.1, with our DFT code for the band gap and the permittivities, and pydefect 0.10.1 for the correction", "known_error": "This sort of defect wasn't checked systematically, but donors' levels deeper than 0.1 eV were 0.3 eV from measured ones on average, and anion vacancies' 0.5 eV."}, "notes": ["Charges from +4 to −2 were calculated, in a supercell of 48 atoms whose images lie 11.9 Å apart. There, at one mean-value k-point, away from Γ, VASP relaxed 28 defect structures with PBEsol, and then, with r²SCAN+rVV10, the best at each charge that the defect held. A relaxation stops, often at its first step in the second functional, once it is predicted to gain under 4 meV more in the first or 8 meV in the second, and that gain is counted. One that runs out of steps may have up to 50 meV left. The size correction (after Kumagai and Oba) uses a static permittivity of 9.9 to 10.2 by axis.", "At a charge of 0 or above, the vacancy's holes can bond the anions around it in many ways. So further starting structures brought those anions together, or moved one towards the empty site. The most promising new structures, if any, were also relaxed in r²SCAN+rVV10, and count where it finds them clearly lower. A still lower one isn't ruled out.", "The remaining notes are on the crystal's structure and ground state.", "r²SCAN+rVV10 puts Cu's and Ag's filled d levels too high, so such a compound's gap is typically 0.6 to 1.1 eV too narrow, and can close.", "With spin–orbit coupling a gap in r²SCAN+rVV10 is usually too narrow, so it needn't be nearer the real one than the gap without."], "caution": "Some of these results are doubtful; see the notes after them.", "structure": {"cell": {"a": 6.43, "c": 12.526}, "sites": [["Ag", "2a", 0, 0, 0], ["Cd", "4d", 0, 0.5, 0.25], ["Al", "2b", 0, 0, 0.5], ["Te", "8i", 0.2391, 0.2391, 0.3825]], "relaxed_in": "r²SCAN+rVV10", "starting_structure": "a calculated one, made by putting other elements into a structure from the Materials Project or the Crystallography Open Database and relaxing it with the learned potential PET-OMat"}, "values": {"host_band_gap_eV": 1.82, "stable_charges": [0, -1, -2], "further_charges_may_be_stable": true, "transition_levels": [{"charges": "0/-1", "above_valence_band_eV": null, "below_conduction_band_eV": null}, {"charges": "-1/-2", "above_valence_band_eV": null, "below_conduction_band_eV": null}]}, "ground_state": {"method": "r²SCAN+rVV10", "program": "our DFT code", "energy_above_hull_meV_per_atom": 1, "magnetic_order": "none"}, "notes_on_the_results": {"notes": ["VASP then ran HSE06 on five of the defect's structures and on the perfect cell, with the atoms held. Those are the states that were stable in r²SCAN or might become so, and the hybrid hasn't tested any other charge. The valence-band top is the perfect cell's highest level, moved by r²SCAN's step from its k-point to the true top, and the gap of 1.8 eV is HSE06's by our DFT code. These values leave out spin–orbit coupling, which narrows the ground state's gap by 0.20 eV.", "A carrier is widely spread in the hybrid. In so small a cell its exchange with itself and the size correction then make its level too deep, so that isn't settled. In our tests such acceptors came out 0.15 to 0.35 eV deeper than measured.", "As the Fermi level rises through the gap, the defect's charge goes from 0 to −1, then −2. (0/−1) isn't settled, and came out 0.28 eV above the valence-band top and 1.54 eV below the conduction-band bottom. (−1/−2) isn't settled, and came out 0.53 eV above the valence-band top and 1.30 eV below the conduction-band bottom. No positive state was found to be stable in the gap (though the crossing (+1/0) lies only 0.09 eV inside the valence band).", "Counting from the valence-band top, the study from r²SCAN+rVV10's energies, in the same gap, has (0/−1) at 0.21 eV; (−1/−2) at 0.40 eV.", "At a charge of −2, its 4 nearest Te (at first 2.82 Å away) move about 0.3 Å inwards. At a charge of −1, with one unpaired electron and 34% of the atoms' spin on two Te, its 4 nearest Te (at first 2.82 Å away) move about 0.3 Å inwards. At a charge of 0, its 4 nearest Te (at first 2.82 Å away) move by 0.3 to 0.7 Å inwards, and two Te have formed a bond of 2.87 Å.", "At a charge of −1 a carrier has a wide orbital, which in so small a cell gains up to 0.08 eV too much by exchange with itself, so it may be bound that much less.", "The study in r²SCAN has these doubts, which the hybrid hasn't tested. With the Fermi level at the conduction-band bottom, Ag on Cd's site and a distant vacancy of Ag together cost 0.5 eV less, so there this vacancy may turn into such a pair."]}, "run_times": {"this_property": ["Our DFT code, r²SCAN single point, 2 runs (8 atoms): 5 s (32 k-points) and 8 s (147 k-points) on 4 vCPUs.", "Our DFT code, r²SCAN single point with band energies, 3 runs (8 atoms): from 6 s (32 k-points, bands at 3 k-points) to 9 s (75 k-points, bands at 4 k-points) on 4 vCPUs, summing to 24 s.", "Our DFT code, HSE06 single point with band energies (8 atoms, 75 k-points, bands at 1 k-point): 62 s on 16 vCPUs (AMD EPYC).", "Our DFT code, r²SCAN DFPT Γ-point phonons, permittivity and Born charges with their ground state (8 atoms, 5×5×5 k-mesh, further k-points of its own for the field's response): 63 s on 16 vCPUs (AMD EPYC).", "pydefect, finite-size charge corrections, 33 runs: 2 to 4 s each on 4 vCPUs, summing to 82 s.", "Its runs, timed or not, include those on the perfect crystal, and the semilocal search for the defect's structures."]}}